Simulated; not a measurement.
{"formula": "Hf4C2BiS", "space_group": "P-6m2", "property": "relaxed structure and formation energy", "method": {"name": "r²SCAN", "program": "dft", "known_error": "On compounds other than oxides and halides in our tests, it missed measured formation enthalpies by 0.06 eV per atom and volumes by 1.6% on average. Its competing phases and elements may have used any of our builds. Put on one zero, their energies agreed within 0.13 meV per atom in nine of ten, but about one magnetic run in fifty ended in another state."}, "notes": ["A learned potential took the relaxation's first steps, and DFT finished it. No distortion of lower symmetry was looked for, except any that an order of spins or orbitals brings, so the crystal may be unstable against one.", "The values with spin–orbit coupling rest on a further run, with no atom moved. All the others leave it out.", "The hull is built from a list of measured and predicted phases of these elements, in the same method. Most of those were relaxed by a learned potential and then loosely by DFT, which in a few left the potential's cell as it was.", "In our tests the cohesive energies of 22 transition metals missed by 0.4 eV per atom on average, and a compound carries its elements' errors in proportion.", "Without spin–orbit coupling, which lowers free atoms of Tl, Pb, Bi and Po, the cohesive energy is too high.", "The states at the Fermi level are averaged over about 0.1 eV.", "A label such as Hf1 counts that element's sites, in the structure's order.", "Our list of phases has no other structure of this formula, so none was compared."], "values": {"formation_energy_eV_per_atom": -1.072, "energy_above_hull_meV_per_atom": 17, "cohesive_energy_eV_per_atom": 6.81, "band_gap_eV": 0.0, "states_at_fermi_level_per_eV_per_atom": 0.28, "unenhanced_sommerfeld_coefficient_mJ_per_K2_per_mol_of_atoms": 0.67, "density_g_per_cm3": 12.33, "volume_Å3_per_atom": 16.48, "magnetic_order": "none", "formation_energy_with_spin_orbit_eV_per_atom": -1.063, "band_gap_with_spin_orbit_eV": 0.0, "states_at_fermi_level_with_spin_orbit_per_eV_per_atom": 0.3, "dimensions_of_bonding": 3, "is_polar": false, "nearest_neighbours_Å": {"Hf–C": 2.29, "Hf–S": 2.67, "Hf–Bi": 3.1}, "neighbours": {"Hf1": "3 C at 2.30 Å, 3 S at 2.67 Å and 10 Hf (3 at 3.08, 6 at 3.40 and 1 at 3.61 Å) [HfC₃S₃ octahedron, angles 79 to 96°]", "Hf2": "3 C at 2.29 Å, 9 Hf (3 at 3.08 and 6 at 3.40 Å) and 3 Bi at 3.10 Å", "C": "6 Hf (3 at 2.29 and 3 at 2.30 Å)", "Bi": "6 Hf at 3.10 Å and 6 Bi at 3.40 Å [anticuboctahedron]", "S": "6 Hf at 2.67 Å"}, "lowest_mixture_of_other_formulas": [{"formula": "Hf2CS", "space_group": "P6_3/mmc", "share_of_atoms": 0.5, "formation_energy_eV_per_atom": -1.489, "structure_is_from": "the Materials Project"}, {"formula": "Hf6C5", "space_group": "C2/m", "share_of_atoms": 0.229, "formation_energy_eV_per_atom": -1.04, "structure_is_from": "Alexandria"}, {"formula": "HfBi", "space_group": "Cmcm", "share_of_atoms": 0.167, "formation_energy_eV_per_atom": -0.25, "structure_is_from": "the Materials Project"}, {"formula": "Hf2CBi2", "space_group": "R-3m", "share_of_atoms": 0.104, "formation_energy_eV_per_atom": -0.621, "structure_is_from": "Alexandria"}], "energy_above_that_mixture_meV_per_atom": 17}, "structure": {"cell": {"a": 3.405, "c": 13.13}, "sites": [["Hf", "2g", 0, 0, 0.3626], ["Hf", "2h", "1/3", "2/3", 0.1823], ["C", "2i", "2/3", "1/3", 0.2722], ["Bi", "1a", 0, 0, 0], ["S", "1d", "1/3", "2/3", 0.5]], "relaxed_in": "r²SCAN", "before_relaxation": {"source": "a calculated one from the Open Quantum Materials Database", "space_group": "P-6m2", "cell": {"a": 3.398, "c": 13.268}, "sites": [["Hf", "2g", 0, 0, 0.3642], ["Hf", "2h", "1/3", "2/3", 0.184], ["C", "2i", "2/3", "1/3", 0.2729], ["Bi", "1a", 0, 0, 0], ["S", "1d", "1/3", "2/3", 0.5]]}}, "notes_on_the_results": {"notes": ["Through its 3 C and 3 S, Hf1 shares a face with 1 Hf, edges with 9 Hf, and corners with 9 Hf (Hf–C/S–Hf 137 to 180°). Through its 3 C, Hf2 shares edges with 3 Hf, and corners with 9 Hf (Hf–C–Hf 96 to 180°). That count leaves out Bi.", "The formation energy is relative to hcp Hf, graphite, rhombohedral Bi and orthorhombic S₈.", "No lower state came from starting with parallel spins."]}, "run_times": {"relaxation_and_ground_state": ["The learned potential PET-MAD, first guess at the structure, which DFT may not use (8 atoms): 16 s on 4 vCPUs (AMD EPYC).", "r²SCAN single point, 5 runs (8 atoms): from 9 s (300 k-points, light settings) to 24 s (900 k-points) on 4 vCPUs (AMD EPYC), summing to 74 s.", "r²SCAN relaxation (8 atoms, 363 k-points, 5 steps): 24 s on 4 vCPUs (AMD EPYC).", "r²SCAN relaxation (8 atoms, 900 k-points, 5 steps): 20 s on 16 vCPUs (AMD EPYC).", "r²SCAN single point with band energies (8 atoms, 432 k-points, bands at 144 k-points): 28 s on 4 vCPUs (AMD EPYC).", "r²SCAN single point with density of states (8 atoms, 243 k-points, 1,944-point k-mesh for the density of states): 20 s on 4 vCPUs (AMD EPYC).", "r²SCAN+SOC single point with density of states (8 atoms, 243 k-points, 1,944-point k-mesh for the density of states): 25 s on 16 vCPUs (AMD EPYC).", "Together these used 23 vCPU-minutes."]}}